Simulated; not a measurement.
{"formula": "Ba2Sr3Sb4", "space_group": "P2_1/c", "property": "relaxed structure and formation energy", "method": {"name": "r²SCAN+rVV10", "program": "dft", "known_error": "On compounds with a large volume per atom in our tests, it missed measured formation enthalpies by 0.06 eV per atom and volumes by 1.7% on average. Its competing phases and elements may have used one too. Put on one zero, their energies agreed within 0.13 meV per atom in nine of ten, but about one magnetic run in fifty ended in another state."}, "notes": ["A learned potential took the relaxation's first steps, and DFT finished it. No distortion of lower symmetry was looked for, except any that an order of spins or orbitals brings, so the crystal may be unstable against one.", "The values with spin–orbit coupling rest on a further run, with no atom moved. All the others leave it out.", "The hull is built from a list of measured and predicted phases of these elements, in the same method. Most of those were relaxed by a learned potential and then loosely by DFT, which in a few left the potential's cell as it was.", "A label such as Sr1 counts that element's sites, in the structure's order.", "Our list of phases has no other structure of this formula, so none was compared.", "Without spin–orbit coupling, a narrow gap in r²SCAN+rVV10 of a compound of Sb, Te, Hg or Tl can be too wide as well as too narrow."], "caution": "Some of these results are doubtful; see the notes after them.", "values": {"formation_energy_eV_per_atom": -1.295, "energy_above_hull_meV_per_atom": 0, "cohesive_energy_eV_per_atom": 3.68, "band_gap_eV": 0.51, "gap_is_direct": false, "least_direct_gap_eV": 0.61, "density_g_per_cm3": 5.11, "volume_Å3_per_atom": 36.98, "magnetic_order": "none", "formation_energy_with_spin_orbit_eV_per_atom": -1.296, "band_gap_with_spin_orbit_eV": 0.48, "least_direct_gap_with_spin_orbit_eV": 0.58, "dimensions_of_bonding": 3, "is_polar": false, "nearest_neighbours_Å": {"Sb–Sb": 2.9, "Sr–Sb": 3.24, "Ba–Sb": 3.44}, "neighbours": {"Ba": "7 Sb at 3.44 to 4.15 Å and 5 Sr at 3.88 to 4.38 Å", "Sr1": "6 Sb (2 at 3.45, 2 at 3.52 and 2 at 3.53 Å), 4 Sr (2 at 4.02 and 2 at 4.16 Å) and 4 Ba (2 at 4.18 and 2 at 4.20 Å)", "Sr2": "6 Sb at 3.24 to 3.69 Å, 1 Ba at 3.88 Å and 1 Sr at 4.02 Å", "Sb1": "1 Sb at 2.90 Å, 5 Sr at 3.40 to 3.69 Å and 3 Ba (1 at 3.66, 1 at 3.76 and 1 at 3.81 Å)", "Sb2": "4 Sr at 3.24 to 3.45 Å and 4 Ba (3 at 3.44 to 3.62 and 1 at 4.15 Å)"}, "lowest_mixture_of_other_formulas": [{"formula": "Sr5Sb4", "space_group": "Cmce", "share_of_atoms": 0.6, "formation_energy_eV_per_atom": -1.254, "structure_is_by_analogy": true}, {"formula": "Ba5Sb4", "space_group": "Cmce", "share_of_atoms": 0.4, "formation_energy_eV_per_atom": -1.316, "structure_is_from": "the Materials Project"}], "energy_above_that_mixture_meV_per_atom": -16}, "structure": {"cell": {"a": 9.361, "b": 8.828, "c": 8.778, "beta": 113.43}, "sites": [["Ba", "4e", 0.311, 0.182, 0.4521], ["Sr", "2a", 0, 0, 0], ["Sr", "4e", 0.2797, 0.6534, 0.2858], ["Sb", "4e", 0.0021, 0.1171, 0.6171], ["Sb", "4e", 0.3999, 0.5369, 0.6772]], "relaxed_in": "r²SCAN+rVV10", "before_relaxation": {"source": "a guess, made by putting other elements into another crystal's structure, and relaxing or resizing it with learned potentials", "space_group": "P2_1/c", "cell": {"a": 9.383, "b": 8.889, "c": 8.817, "beta": 113.14}, "sites": [["Ba", "4e", 0.3172, 0.1867, 0.4496], ["Sr", "2a", 0, 0, 0], ["Sr", "4e", 0.2761, 0.6525, 0.2829], ["Sb", "4e", 0.0045, 0.1181, 0.6168], ["Sb", "4e", 0.4001, 0.5397, 0.6764]]}}, "notes_on_the_results": {"notes": ["With a gap as narrow as this crystal's, r²SCAN+rVV10 can put the wrong valley lowest, as it does in Ge.", "The formation energy is relative to bcc Ba, fcc Sr (ferromagnetic in r²SCAN+rVV10, unlike the real metal; the moments lower it by about 8 meV per atom) and rhombohedral Sb.", "The relaxed crystal is itself among the listed phases, one built by analogy with a form of Ba₂Sr₃Bi₄.", "No moments survive from a start with parallel spins.", "The band gap is indirect, from a point near k = (0, 0, 0.39) to a point near k = (0.05, 0.43, −0.03). The least direct gap lies at a point near k = (0, 0.01, 0.42). Here k is in the reciprocal axes of the conventional cell."]}, "run_times": {"relaxation_and_ground_state": ["The learned potential PET-MAD, first guess at the structure, which DFT may not use (18 atoms): 9 s on 4 vCPUs (Intel Xeon).", "r²SCAN+rVV10 single point (18 atoms, 16 k-points, spin-polarised): 16 s on 16 vCPUs (AMD EPYC).", "r²SCAN+rVV10 single point (18 atoms, 3×3×3 k-mesh): 17 s on 4 vCPUs (AMD EPYC).", "r²SCAN+rVV10 relaxation, 2 runs (18 atoms): 16 s (72 k-points, 2 steps) and 22 s (36 k-points, 7 steps) on 16 vCPUs (AMD EPYC).", "r²SCAN+rVV10 single point with band energies, 4 runs (18 atoms, 36 k-points): from 15 s (bands at 17 k-points) to 29 s (bands at 86 k-points) on 16 vCPUs (AMD EPYC), summing to 88 s.", "r²SCAN+rVV10+SOC single point with band energies (18 atoms, 3×3×3 k-mesh, bands at 15 k-points): 33 s on 16 vCPUs (AMD EPYC).", "Together these used 48 vCPU-minutes."]}}